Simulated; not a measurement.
{"formula": "HfTiO4", "space_group": "P-1", "property": "point defect", "of": {"defect": "interstitial Hf"}, "method": {"name": "HSE06 supercell at one k-point, with the atoms relaxed from where r²SCAN left them after a search in PBEsol, and corrected for its size, with r²SCAN's changes of energy in a larger supercell of 192 atoms", "program": "VASP 6.6.1, with our DFT code for the band gap and the permittivities, and pydefect 0.10.1 for the correction", "known_error": "This sort of defect wasn't checked systematically, but donors' levels deeper than 0.1 eV were 0.3 eV from measured ones on average, and anion vacancies' 0.5 eV; those tests had no larger supercell and no relaxation in the hybrid."}, "notes": ["Charges from +4 to +2 were calculated, in a supercell of 96 atoms whose images lie 10.7 Å apart. There, at one mean-value k-point, away from Γ, VASP relaxed 25 defect structures with PBEsol, and then, with r²SCAN, the best at each charge that the defect held. A relaxation stops, often at its first step in the second functional, once it is predicted to gain under 4 meV more in the first or 8 meV in the second, and that gain is counted. One that runs out of steps may have up to 50 meV left. The size correction (after Kumagai and Oba) uses a static permittivity of 18 to 30 by axis.", "Where Hf has a partly filled d or f shell, its levels are less sure, since its starting structures and spins come from semilocal functionals, and a hybrid too can misplace such a shell.", "Each charge's spin was chosen at a k-point that splits degenerate levels, and in PBEsol unless another came close there, so a higher one may be the true one. Only its likeliest places were calculated, so a lower one may have been missed. Only the nearest neighbours are listed, so longer bonds may be left out.", "In such a compound of Ti, HSE06's gap may be too wide as well as too narrow, and the levels' depths err with it.", "The remaining notes are on the crystal's structure and ground state.", "In a wide-gap oxide of Ti, V, Nb, Ta, Mo or W, the gap in r²SCAN is typically 0 to 15% below the measured edge of absorption, by our tests."], "caution": "Some of these results are doubtful; see the notes after them.", "values": {"host_band_gap_eV": 4.95, "stable_charges": null, "transition_levels": [{"charges": "+4/+3", "above_valence_band_eV": 3.11, "below_conduction_band_eV": 1.84}, {"charges": "+3/+2", "above_valence_band_eV": 4.32, "below_conduction_band_eV": 0.63}, {"charges": "+2/+1", "above_valence_band_eV": null, "below_conduction_band_eV": null}, {"charges": "+1/0", "above_valence_band_eV": null, "below_conduction_band_eV": null}], "capture_of_a_carrier": {"charge_before": 3, "captures": "hole", "zero_phonon_line_eV": 3.11, "relaxation_energy_eV": 1.02, "mean_phonon_energy_meV": 75, "huang_rhys_factor": 13.6, "classical_barrier_to_nonradiative_capture_eV": 1.08, "emission_peak_if_radiative_eV": 2.09, "emission_width_at_300_K_eV": 0.69}}, "structure": {"cell": {"a": 4.88, "b": 5.021, "c": 5.354, "alpha": 94.65, "beta": 92.22, "gamma": 94.22}, "sites": [["Hf", "2i", 0.0248, 0.2801, 0.2184], ["Ti", "2i", 0.473, 0.2427, 0.6911], ["O", "2i", 0.218, 0.0831, 0.8826], ["O", "2i", 0.2474, 0.5915, 0.0779], ["O", "2i", 0.2557, 0.524, 0.5628], ["O", "2i", 0.291, 0.0434, 0.3849]], "relaxed_in": "r²SCAN", "starting_structure": "an ordered model of a disordered alloy, made by putting other elements into a structure from the Materials Project or the Crystallography Open Database and relaxing it with the learned potential PET-OMat"}, "ground_state": {"method": "r²SCAN", "program": "our DFT code", "energy_above_hull_meV_per_atom": 16, "magnetic_order": "none"}, "notes_on_the_results": {"notes": ["VASP then relaxed the perfect cell and three of the defect's structures in HSE06, on the same lattice. The perfect cell's atoms moved by up to 0.02 Å, which gained 0.07 eV, and the defect's structures were given the same moves beforehand. The valence-band top is the perfect cell's highest level, moved by r²SCAN's step from its k-point to the true top. The gap of 4.95 eV is HSE06's by our DFT code on r²SCAN's structure, plus the 0.04 eV by which relaxing widened it at the cell's k-point. These values leave out spin–orbit coupling, which hardly changes the ground state's gap.", "With r²SCAN, VASP also relaxed the states that are stable or nearly so in a larger supercell, of 192 atoms whose images lie 13.5 Å apart, and corrected them likewise. That changed their energies by +0.21 eV at +4, +0.14 eV at +3 and +0.02 eV at +2. HSE06 wasn't run in that cell, and its energies at those charges are given the same changes. A still larger cell might move a level by up to as much again, either way.", "As the Fermi level rises through the gap, the defect's charge seems to go from +4 to +3, then +2, then +1, then 0. (+4/+3) lies 3.11 eV above the valence-band top and 1.84 eV below the conduction-band bottom. (+3/+2) lies 4.32 eV above the valence-band top and 0.63 eV below the conduction-band bottom. (+2/+1) isn't settled: at a charge of +1, its electron might trap itself in so polar a crystal, and no distortion that would trap it was calculated. (+1/0) isn't settled: at a charge of +1, its electron might trap itself in so polar a crystal, and no distortion that would trap it was calculated. It isn't known whether the defect can turn negative.", "Counting from the valence-band top, the study from r²SCAN's energies, in HSE06's gap of 4.91 eV on r²SCAN's structure, has (+4/+3) at 3.31 eV; (+3/+2) at 3.87 eV; (+2/+1) not settled; (+1/0) not settled. Not all of that study's levels are settled.", "At a charge of +4, it has 6 O at 1.94 to 2.13 Å. At a charge of +3, with one unpaired electron and 87% of the atoms' spin on one Ti, it has 6 O at 1.94 to 2.17 Å. At a charge of +2, it has 6 O at 1.99 to 2.36 Å.", "The defect's own relaxation in HSE06 gained 0.06 eV at +4, 0.05 eV at +3 and 0.04 eV at +2.", "At a charge of +3 the defect can capture a hole from the valence-band top, which frees 3.11 eV. The atoms then move, by 2.3 amu^½ Å in mass-weighted distance, and give 1.02 eV to phonons, so the emission peaks at 2.09 eV. Of that relaxation, 0.29 eV is the correction for the cell's size, mostly for the ions' polarisation beyond it. The motion and its forces are only those within the cell. By the forces that set off that motion, the phonons' mean energy is 75 meV, and so the Huang–Rhys factor is 14. That makes the band 0.65 eV wide at half its height in the cold, and 0.69 eV at 300 K. The two states' parabolas cross 1.1 eV up, which is the classical barrier to capture without light. Any error in HSE06's gap passes into these energies. Stiff modes rule the phonons' mean energy, so the Huang–Rhys factor is a lower bound. In our one test, HSE06 put the emission of C in GaN 0.6 eV too low."]}, "run_times": {"this_property": ["Our DFT code, r²SCAN single point (12 atoms, 80 k-points): 9 s on 4 vCPUs (Intel Xeon 6975P-C).", "Our DFT code, HSE06 single point with band energies (12 atoms, 48 k-points, bands at 8 k-points): 93 s on 16 vCPUs (AMD EPYC).", "Our DFT code, r²SCAN single point with band energies (12 atoms, 160 k-points, bands at 4 k-points): 17 s on 4 vCPUs (Intel Xeon 6975P-C).", "Our DFT code, r²SCAN DFPT Γ-point phonons, permittivity and Born charges with their ground state (12 atoms, 80 k-points, further k-points of its own for the field's response): 1.7 min on 4 vCPUs (Intel Xeon Platinum 8488C).", "pydefect, finite-size charge corrections, 36 runs: 2 to 4 s each on 4 vCPUs, summing to 86 s.", "Its runs, timed or not, include those on the perfect crystal, and the semilocal search for the defect's structures."]}}